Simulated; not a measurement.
{"formula": "Fe3BO6", "space_group": "Pnma", "property": "relaxed structure and formation energy", "method": {"name": "r²SCAN+U (U = 2.5 eV on Fe)", "program": "dft", "known_error": "On oxides and halides with a U in our tests, it missed measured formation enthalpies by 0.03 eV per atom and volumes by 1% on average. Its competing phases and elements may have used any of our builds. Put on one zero, their energies agreed within 0.13 meV per atom in nine of ten, but about one magnetic run in fifty ended in another state."}, "notes": ["A learned potential took the relaxation's first steps, and DFT finished it. No distortion of lower symmetry was looked for, except any that an order of spins or orbitals brings, so the crystal may be unstable against one.", "The hull is built from a list of measured and predicted phases of these elements, in the same method. Most of those were relaxed by a learned potential and then loosely by DFT, which in a few left the potential's cell as it was.", "The energies of the metals with a U, and of O₂, F₂ and Cl₂, each have a shift that is fitted to measured formation enthalpies.", "A label such as Fe1 counts that element's sites, in the structure's order.", "The formation energy is relative to Fe's fitted energy, α-rhombohedral B and O₂'s fitted energy.", "Our list of phases has no other structure of this formula, so none was compared.", "In our tests on oxides, the gap in r²SCAN with a U missed measured ones by 0.5 eV on average, and was about as often too wide as too narrow.", "r²SCAN+U can choose the wrong magnetic order, or give one to a crystal that really has none."], "structure": {"cell": {"a": 10.06, "b": 8.549, "c": 4.474}, "sites": [["Fe", "4c", 0.0874, 0.25, 0.0256], ["Fe", "8d", 0.1288, 0.5646, 0.5195], ["B", "4c", 0.2827, 0.25, 0.5894], ["O", "4c", 0.2814, 0.25, 0.2684], ["O", "4c", 0.4189, 0.25, 0.7249], ["O", "8d", 0.0348, 0.0824, 0.2656], ["O", "8d", 0.2148, 0.1119, 0.7342]], "relaxed_in": "r²SCAN+U (U = 2.5 eV on Fe)", "before_relaxation": {"source": "a measured one from the Crystallography Open Database", "space_group": "Pnma", "cell": {"a": 10.048, "b": 8.531, "c": 4.466}, "sites": [["Fe", "4c", 0.0875, 0.25, 0.0251], ["Fe", "8d", 0.1284, 0.5647, 0.5195], ["B", "4c", 0.2823, 0.25, 0.5894], ["O", "4c", 0.2814, 0.25, 0.2667], ["O", "4c", 0.4187, 0.25, 0.7264], ["O", "8d", 0.0346, 0.0823, 0.2649], ["O", "8d", 0.2144, 0.1114, 0.7353]]}}, "values": {"formation_energy_eV_per_atom": -1.946, "energy_above_hull_meV_per_atom": 3, "band_gap_eV": 2.19, "gap_is_direct": true, "least_direct_gap_eV": 2.19, "density_g_per_cm3": 4.74, "volume_Å3_per_atom": 9.62, "magnetic_order": "antiferromagnetic", "kind_of_order_is_decided_in_this_method": true, "net_moment_μB_per_formula_unit": 0.0, "dimensions_of_bonding": 3, "is_polar": false, "nearest_neighbours_Å": {"B–O": 1.44, "Fe–O": 1.87}, "neighbours": {"Fe1": "6 O at 1.87 to 2.23 Å [FeO₆ octahedron, uneven bonds, angles 66 to 100°]", "Fe2": "6 O at 1.91 to 2.14 Å [FeO₆ octahedron, uneven bonds, angles 69 to 101°]", "B": "4 O (1 at 1.44, 1 at 1.50 and 2 at 1.51 Å)", "O1, O2 and O4": "1 B at 1.44 to 1.51 Å and 3 Fe at 1.99 to 2.23 Å", "O3": "3 Fe (1 at 1.87, 1 at 1.91 and 1 at 1.94 Å)"}, "shortest_distances_of_other_pairs_Å": {"Fe–Fe": 2.82}, "lowest_mixture_of_other_formulas": [{"formula": "Fe2O3", "space_group": "R-3c", "share_of_atoms": 0.5, "formation_energy_eV_per_atom": -1.703, "structure_is_from": "the Materials Project"}, {"formula": "FeBO3", "space_group": "R-3c", "share_of_atoms": 0.5, "formation_energy_eV_per_atom": -2.195, "structure_is_from": "the Materials Project"}], "energy_above_that_mixture_meV_per_atom": 3}, "measured": ["Measured at an unlisted temperature: a = 10.048 Å, b = 8.531 Å and c = 4.466 Å (Diehl and Brandt, Acta Crystallographica B 31, 1662, 1975; COD 2106672). The relaxed volume is 0.5% larger. In the measured cell, the relaxed fractional coordinates put every atom within 0.01 Å of its measured place.", "The measured Néel temperature is 508 K (quoted by Nomoto et al., arXiv:2404.02437, 2024).", "Measured: volume 9.57 Å³/atom (diffraction).", "Measured: volume 9.60 Å³/atom (diffraction)."], "notes_on_the_results": {"notes": ["Through its 6 O, Fe1 shares edges with 2 Fe and 1 B, and corners with 8 Fe (Fe–O–Fe 116 to 134°) and 2 B. Through its 6 O, Fe2 shares edges with 3 Fe and 1 B, and corners with 6 Fe (Fe–O–Fe 116 to 134°) and 2 B. Through its 4 O, B shares edges with 3 Fe, and corners with 6 Fe.", "The relaxed crystal is itself among the listed phases, one from the Materials Project, and the Materials Project or the COD lists a sample in its space group.", "Occupations of the d shells' natural orbitals, out of 1 for each spin, with U = 2.5 eV on Fe: Fe1, majority 1.00, 0.99 × 3, 0.98 and minority 0.26, 0.22, 0.13, 0.11, 0.09; Fe2, majority 1.00 × 3, 0.99 × 2 and minority 0.28, 0.24, 0.12, 0.09, 0.08.", "The band gap is direct, at the zone-boundary point k = (0.5, 0, 0). Here k is in the reciprocal axes of the conventional cell."]}, "run_times": {"relaxation_and_ground_state": ["The learned potential PET-OMat, first guess at the structure, which DFT may not use (40 atoms): 19 s on 4 vCPUs (Intel Xeon).", "r²SCAN+U single point, 74 runs (spin-polarised): from 10 s to 56 s (both of those: 40 atoms, 45 k-points, light settings) on 16 vCPUs, summing to 28 min.", "r²SCAN+U single point (40 atoms, 45 k-points, light settings): 16 s on 4 vCPUs (AMD EPYC).", "r²SCAN+U relaxation, 3 runs (40 atoms, 45 k-points, spin-polarised): from 16 s (5 steps) to 35 s (7 steps) on 16 vCPUs (AMD EPYC), summing to 75 s.", "r²SCAN+U single point with band energies, 3 runs (40 atoms, 108 k-points, spin-polarised): from 43 s (bands at 19 k-points) to 66 s (bands at 71 k-points) on 16 vCPUs (AMD EPYC), summing to 2.6 min.", "Together these used 8.7 vCPU-hours."]}}